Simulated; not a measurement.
{"formula": "AlP", "space_group": "F-43m", "property": "the bulk modulus, at the volume where the RPA's energy is least", "method": {"name": "the RPA on the bulk modulus, starting from the crystal as relaxed in r²SCAN", "program": "VASP 6.6.1; our DFT code", "by_quantity": ["bulk modulus: RPA"], "in_general": "Exact exchange plus correlation in the random-phase approximation (RPA), on r²SCAN's orbitals, at five volumes, without vibrations. The ground state's own method gives the curve's shape. Against measurements listed by Goldzak et al. (2022) and Levämäki et al. (2014), it missed on average by 2% for seven simple insulators, 4% for ten nonmagnetic transition metals and 7% for five soft metals. r²SCAN missed by 3, 8 and 6%. VASP gives the exchange and correlation energies, or our DFT code for a soft metal, and in a check the other repeats them. Our own scripts choose the cells, combine and extrapolate the runs, and fit the curve.", "caveats": ["The correlation of the outer core of aluminium is left out. In our earlier tests, on PBE's orbitals, that left the volume too large by 0.7% in AlP, 1.1% in AlN and 2.5% in AlAs, and the error allows for it.", "The error is judged from the energies' scatter and their changes with the settings, and from the error of the volume, on which a modulus depends steeply. It leaves out the RPA's own error."]}, "notes": ["VASP calculated the energy by the RPA, with exact exchange, on r²SCAN's orbitals, at 16.84, 18.61, 20.56, 22.73 and 25.12 Å³ per atom.", "The correlation of the outer core of aluminium is left out. In our earlier tests, on PBE's orbitals, that left the volume too large by 0.7% in AlP, 1.1% in AlN and 2.5% in AlAs, and the error allows for it.", "The error is judged from the energies' scatter and their changes with the settings, and from the error of the volume, on which a modulus depends steeply. It leaves out the RPA's own error. The calculations went as far as 125 k-points."], "values": {"bulk_modulus_by_the_RPA_in_GPa": 91}, "structure": {"cell": {"a": 5.479}, "sites": [["Al", "4a", 0, 0, 0], ["P", "4c", 0.25, 0.25, 0.25]], "relaxed_in": "r²SCAN", "starting_structure": "a measured one from the Crystallography Open Database"}, "notes_on_the_results": {"notes": ["Bulk modulus by the RPA: 91 ± 5 GPa, at zero pressure and without vibrations. That is at 20.56 Å³ per atom, where its energy is least.", "From the same cells r²SCAN gives 90 GPa, at its own 20.56 Å³ per atom. The two methods' own moduli differ by no more than the error, so this doesn't settle which is the larger.", "At those volumes the RPA's energy lies 265, 62, 0, 52 and 202 meV per atom above the lowest of them, and r²SCAN's figures are 265, 62, 0, 55 and 202.", "r²SCAN's curve is scaled and tilted to fit the RPA's energies, which scatter about it by 1.7 meV per atom. The symmetry is kept, so nothing here tests whether the crystal is stable."], "on_the_method": {"uncertainty_of_the_calculation": {"bulk modulus": "4.7 GPa"}}}, "run_times": {"this_calculation": ["Our DFT code, r²SCAN relaxation in a fixed cell, 5 runs (2 atoms, 1,024 k-points, 1 step): 2 to 5 s each on 4 vCPUs (Intel Xeon), summing to 19 s."]}}